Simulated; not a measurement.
{"formula": "C9H16O5Si2", "space_group": "C2/c", "property": "spin–orbit splittings at the band edges", "method": {"name": "r²SCAN with spin–orbit coupling", "program": "dft", "known_error": "In our tests on 11 semiconductors with no atom heavier than tellurium, r²SCAN's split-off energies were typically 5% under the measured ones (in Carrier and Wei, arXiv:cond-mat/0403409), while its gaps are usually too narrow, and its spin splittings have had only one test against measurement (Sakano et al., arXiv:1205.3005)."}, "notes": ["The bands, and so the gap, were made self-consistent with spin–orbit coupling, with no atom moved.", "The crystal has an inversion, which with time reversal keeps every level twofold, so no band's spins are split.", "Coordinates of k are in the reciprocal axes of the conventional cell.", "The remaining notes are on the crystal's structure and ground state.", "In a crystal of molecules, the gap in r²SCAN+rVV10 was typically 35 to 45% narrower than by G₀W₀ in our tests."], "values": {"r²SCAN_gap_without_the_coupling_eV": 6.45, "r²SCAN_gap_with_the_coupling_eV": 6.45, "valence_top_at": "zone-boundary point k = (0.5, 0.5, −0.5)", "conduction_bottom_at": "near k = (0, 0.42, 0)", "valence_spin_splitting_meV": 0, "valence_spin_splitting_coefficient_α_eV_Å": 0, "conduction_spin_splitting_meV": 0, "conduction_spin_splitting_coefficient_α_eV_Å": 0}, "structure": {"cell": {"a": 9.901, "b": 7.649, "c": 14.864, "beta": 103.91}, "sites": [["H", "8f", 0.0666, 0.0759, 0.4441], ["H", "8f", 0.0463, 0.4474, 0.4355], ["H", "8f", 0.0729, 0.3129, 0.222], ["H", "8f", 0.1059, 0.0908, 0.1221], ["H", "8f", 0.1892, 0.429, 0.9984], ["H", "8f", 0.2064, 0.4382, 0.4036], ["H", "8f", 0.2337, 0.0174, 0.2476], ["H", "8f", 0.267, 0.092, 0.3634], ["Si", "8f", 0.0799, 0.2876, 0.852], ["C", "4e", 0, 0.2374, 0.25], ["C", "8f", 0.0065, 0.0264, 0.1182], ["C", "8f", 0.0495, 0.0688, 0.2983], ["C", "8f", 0.1363, 0.4748, 0.9293], ["C", "8f", 0.1983, 0.0094, 0.3116], ["O", "4e", 0, 0.6399, 0.25], ["O", "8f", 0.0252, 0.1585, 0.6081], ["O", "8f", 0.2153, 0.168, 0.845]], "relaxed_in": "r²SCAN+rVV10", "starting_structure": "a measured one from the Crystallography Open Database"}, "ground_state": {"method": "r²SCAN+rVV10", "program": "dft", "energy_above_hull_meV_per_atom": 229, "magnetic_order": "none"}, "notes_on_the_results": {"notes": ["Without the coupling, neither edge is a threefold level that lies clear of the other bands, so no split-off energy is given.", "The remaining notes are on the crystal's structure and ground state.", "Its volume ends 9% smaller than in the measured structure from which it began. The calculation leaves out thermal and zero-point expansion."]}, "run_times": {"this_property": ["r²SCAN single point, 2 runs (64 atoms): 6 s (24 k-points) and 10 s (75 k-points) on 16 vCPUs (AMD EPYC).", "r²SCAN single point with band energies, 3 runs (64 atoms, 24 k-points): from 10 s (bands at 23 k-points) to 15 s (bands at 38 k-points) on 16 vCPUs (AMD EPYC), summing to 39 s.", "r²SCAN+SOC single point with band energies (64 atoms, 24 k-points, with a search for the band edges over many further k-points): 28 s on 16 vCPUs (AMD EPYC).", "Together these used 22 vCPU-minutes."]}}